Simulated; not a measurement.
{"formula": "ZrNi3", "space_group": "P6_3/mmc", "property": "barrier to an atom's migration", "of": {"atom": "Ni", "mechanism": "vacancy", "path": "the easiest"}, "method": {"name": "r²SCAN in a supercell, on paths from nudged elastic bands in the learned potential PET-MAD", "program": "The DFT code, with UPET 0.3.1 and ASE 3.30 for the paths", "known_error": ""}, "notes": ["The barrier is the least energy, above the lowest form of one isolated vacancy, at which the hops that were found join into an endless path. The energy to make the vacancy, its binding to other defects, and zero-point motion are left out.", "The supercell has 48 atoms and repeats every 8.5 Å, with the crystal's lattice held. The vacancy is neutral, since the crystal is a metal.", "The potential's own figures and the size corrections come from structures that the learned potential PET-MAD relaxed and DFT didn't. The potential was trained on r²SCAN.", "Each energy has its own size correction, for the strain between the defect and its periodic copies, which the potential finds in a cell of 288 atoms.", "The search follows a limited number of forms and hops, and can miss a lower path.", "Fixed settings of the search for hops, unless a run says otherwise: BFGS relaxes the defect's forms to 0.015 eV/Å or for 150 steps, whichever comes first. Each hop is first relaxed halfway along, in up to 5 of the roomiest ways past the atoms in between. Only hops that may bear on a barrier, and a few more, get a band, by one of those ways. Another way gets one only if its middle lies below that band's top, so a lower way can be missed. A band starts with 5 to 9 images between its ends, and has springs of 1 eV/Å² and the improved tangent. FIRE moves it to 0.3 eV/Å or for 25 steps, and then, with its top image climbing and looser limits for the others, to 0.04 eV/Å or for 80 steps. A band that passes a resting place is split there. A top image that hasn't settled is then moved on its own, by BFGS. A hop is given up if its ends relax to other places, if over 0.12 eV/Å is left on its top image, or if an atom jumps over 2.2 Å between images. In a larger cell BFGS relaxes each form and saddle to 0.01 eV/Å or for 110 steps, with a saddle kept from moving along its unstable mode, or along its band if none is found. It counts as lost there if its fastest atom's distance to one of its 4 nearest neighbours changes by over 0.3 Å. Any band still running 120 minutes into the search is stopped, and so is any relaxation at 180 minutes.", "Fixed settings of the denser bands in PET-MAD: up to 12 hops that still have no saddle, and may decide the easiest path or the barrier that was asked for, get such bands from two starts, and keep the lower. Those have 7 to 35 images between their ends, whatever number the run has set, and springs of 5 eV/Å². FIRE moves them whole for up to 250 steps, and only then do their top images climb, by BFGS. They are given up 220 minutes into the search, and in this potential the search's other two limits on time are 180 minutes longer than usual.", "Fixed settings of DFT's correction of a hop: it takes up to 10 quasi-Newton steps, which start from the potential's force constants and move no atom over 0.2 Å. They end once the next is predicted to change the energy by under 0.02 eV, or 0.06 after the last that is allowed, and that change is added. A saddle whose first forces reach 0.15 eV/Å (rms) is also tested by a step off it, if any step is left."], "caution": "Some of these results are doubtful; see the notes after them.", "values": {"barrier_eV": 1.71, "path_crosses_the_crystal": "along c", "hops_calculated_in_DFT": [{"between": "two Ni sites", "length_Å": 2.56, "saddle_above_the_lowest_form_eV": 1.71}], "neighbours_of_the_moving_atom": {"at_the_limiting_saddle": "4 Ni at 2.28 to 2.51 Å and 2 Zr at 2.50 Å", "nearest_other_atom_there": "Zr at 3.29 Å", "nearest_Ni_there_had_they_not_moved": "2.06 to 2.60 Å", "nearest_Ni_when_it_is_on_its_lattice_site": "8 at 2.45 to 2.82 Å"}, "size_correction_in_the_barrier_eV": -0.03, "by_the_learned_potential_alone": {"barrier_eV": 1.42, "energies_along_the_limiting_hop_without_size_correction_eV": [0.0, 0.37, 1.13, 1.45, 1.08, 0.34, 0.01], "limiting_hop_bows_by_Å": 0.3}}, "structure": {"cell": {"a": 5.269, "c": 4.267}, "sites": [["Zr", "2c", "1/3", "2/3", 0.25], ["Ni", "6h", 0.8448, 0.6896, 0.25]], "relaxed_in": "r²SCAN", "starting_structure": "a measured one from the Crystallography Open Database"}, "ground_state": {"method": "r²SCAN", "program": "dft", "energy_above_hull_meV_per_atom": 0, "magnetic_order": "none"}, "notes_on_the_results": {"notes": ["For the vacancy, DFT's energy is that of a structure which the potential relaxed and DFT didn't, since DFT's forces on it were already small. Only hops between Ni's own sites were tried, though in an alloy a path through another element's may be lower.", "On the potential's vacancy and saddle, r²SCAN found forces of 0.06 eV/Å (rms). Relaxing the saddle in r²SCAN moved atoms by up to 0.07 Å. That took 1 step for the saddle.", "Of 5 candidate hops, the potential has a finished band for 4. With no correction for the cell's size, it has the limiting hop's top at 1.45 eV. The lowest hops that this calculation left to the potential are one of 2.45 Å along a, with its top at 0.53 eV; one of 2.82 Å along a, at 2.19 eV; one of 3.55 Å, at 2.92 eV. Those with no finished band include one of 3.81 Å, whose roughly relaxed middle lies at 4.88 eV.", "Joining hops into one network in all three directions takes 2.32 eV, by a calculation that rests partly on structures which only the potential relaxed.", "In the supercell the potential has 1.45 eV for the saddle that limits its own easiest path, and on the same structures, with no atom moved, a second potential, PET-OMat, has 1.48 eV."]}, "run_times": {"this_property": ["The learned potential PET-MAD, relaxations and nudged elastic bands for a vacancy's hops, then single points of the smaller cell in PET-OMat (47 atoms, at least 4 paths, minima and saddles relaxed again with 287 atoms): 1.9 min on 16 vCPUs (AMD EPYC).", "The learned potential PET-MAD, finite-difference Hessian to precondition DFT's steps, 2 runs (47 atoms): 45 to 46 s each on 4 vCPUs (AMD EPYC).", "r²SCAN single point, 3 runs (47 atoms, 5×5×5 k-mesh): 74 s to 1.9 min each on 16 vCPUs (AMD EPYC), summing to 4.9 min.", "Together these used 1.9 vCPU-hours."]}}